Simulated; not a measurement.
{"formula": "YbHCl", "space_group": "P4/nmm", "property": "lattice thermal conductivity", "of": {"temperature_K": 300}, "method": {"name": "the phonons' Boltzmann equation with three-phonon, four-phonon and isotope scattering, and wave-like tunnelling between branches, on forces from r²SCAN", "program": "The DFT code, phono3py 4.13 and FourPhonon 1.3, with our own scripts for the force constants", "known_error": "In our test of r²SCAN near 300 K on 44 crystals that are bonded in three dimensions, it lay typically 13% above single crystals' measured values and 50% above polycrystals', and one in ten was off by a factor of 2. None of those was a metal or a magnet, or held hydrogen."}, "notes": ["The crystal is taken as perfectly ordered, and any mixing of its elements on one kind of site, as in a solid solution, would usually lower the conductivity, and greatly if their masses differ widely.", "The conductivity is a mean over directions, for the perfect lattice as it is at 0 K, whether or not that survives to this temperature.", "The force constants were fitted to the forces in 108 randomly displaced supercells, with Born charges found by perturbation theory with r²SCAN.", "The strongest bonds set the cubic forces' share, which says little of a loosely held atom.", "The carriers' medians are weighted by the heat that each mode carries, and that of the free path needn't be the product of the other two. These medians follow whichever modes still carry the heat, so more scattering can raise them.", "The carriers' speed along a direction is only its part that way, and the figures that name no direction are of the mean.", "Branches are counted from the lowest at each wavevector.", "The phonons' mesh has 2,025 wavevectors, and a listed mode's share of the heat is that of all its equivalent wavevectors together. The modes nearest Γ also stand for the longer waves that the mesh misses, so their shares, and those of the lowest frequencies, depend on the mesh.", "Tunnelling between branches is in the conductivity, and is left out of the shares of the heat and of the medians.", "The grains' walls are taken to scatter every phonon. The values by axis within one grain have the bulk crystal's tunnelling.", "Hydrogen's zero-point motion is large, and its effect on the force constants is left out. In our test, r²SCAN gave LiH 1.5 times its measured conductivity, and NaH 3 times a pressed pellet's.", "Wavevectors q are in the reciprocal axes of the conventional cell.", "The values leave out spin–orbit coupling.", "The remaining notes are on the crystal's structure and ground state.", "r²SCAN binds trivalent Yb too weakly, by about 0.6 eV for each Yb atom beyond its usual error, and divalent YbCl₂ by 0.4, in our tests against measurement.", "r²SCAN puts ytterbium's filled 4f states too high, so the real gap may be much wider than r²SCAN's.", "The ground state's two gaps alone don't show whether spin–orbit coupling has inverted the bands.", "With spin–orbit coupling a gap in r²SCAN is usually too narrow, unless the bands are inverted, so it needn't be nearer the real one than the gap without."], "structure": {"origin_choice": 2, "cell": {"a": 3.76, "c": 6.861}, "sites": [["Yb", "2c", 0.25, 0.25, 0.1918], ["H", "2a", 0.75, 0.25, 0], ["Cl", "2c", 0.25, 0.25, 0.651]], "relaxed_in": "r²SCAN", "starting_structure": "a calculated one from the Materials Project"}, "values": {"conductivity_W_per_m_K": 3.2, "conductivity_by_axis_W_per_m_K": {"a": 4.0, "b": 4.0, "c": 1.4}, "isotopically_pure_conductivity_W_per_m_K": 3.2, "conductivity_in_100_nm_grains_W_per_m_K": 2.2, "conductivity_by_axis_within_one_100_nm_grain_W_per_m_K": {"a": 2.9, "b": 2.9, "c": 0.97}, "frequency_below_which_heat_is_carried_in_100_nm_grains_cm-1": {"50%": 63, "90%": 113}, "percent_of_heat_by_the_lowest_three_branches_in_100_nm_grains": 66, "lattice_thermal_diffusivity_mm2_per_s": 1.7, "isochoric_heat_capacity_MJ_per_m3_K": 1.83, "heat_carriers": {"median_free_path_nm": 21, "median_speed_km_per_s": 1.9, "median_lifetime_ps": 11, "percent_of_heat_capacity_that_carries_half_the_heat": 1.7}, "heat_carriers_along_the_best_direction": {"median_speed_km_per_s": 1.4, "median_lifetime_ps": 10, "percent_of_heat_capacity_that_carries_half_the_heat": 1.2}, "heat_carriers_along_the_worst_direction": {"median_speed_km_per_s": 1.4, "median_lifetime_ps": 13, "percent_of_heat_capacity_that_carries_half_the_heat": 0.37}, "frequency_below_which_heat_is_carried_cm-1": {"50%": 48, "90%": 106}, "percent_of_heat_by_frequency_cm-1": {"0 to 20": 14, "20 to 40": 29, "40 to 60": 18, "60 to 80": 13, "80 to 100": 14, "100 to 120": 6, "120 to 140": 1, "140 to 160": 2, "over 160": 4}, "percent_of_heat_by_branch": {"1": 20, "2": 23, "3": 31, "4": 6, "5": 9, "6": 4, "7 to 18": 7}, "modes_that_carry_the_most_heat": [{"branch": 3, "at": "q = (1/15, 0, 0)", "equivalent_wavevectors": 4, "frequency_cm-1": 22, "speed_km_per_s": 3.8, "lifetime_ps": 120, "percent_of_heat": 8.5}, {"branch": 3, "at": "q = (1/15, 0, 1/9)", "equivalent_wavevectors": 8, "frequency_cm-1": 30, "speed_km_per_s": 3.6, "lifetime_ps": 29, "percent_of_heat": 3.2}, {"branch": 1, "at": "q = (1/15, 1/15, 0)", "equivalent_wavevectors": 4, "frequency_cm-1": 19, "speed_km_per_s": 2.3, "lifetime_ps": 91, "percent_of_heat": 2.1}, {"branch": 1, "at": "q = (1/15, 0, 1/9)", "equivalent_wavevectors": 8, "frequency_cm-1": 12, "speed_km_per_s": 1.8, "lifetime_ps": 74, "percent_of_heat": 1.9}, {"branch": 1, "at": "q = (1/15, 0, 0)", "equivalent_wavevectors": 4, "frequency_cm-1": 14, "speed_km_per_s": 2.3, "lifetime_ps": 66, "percent_of_heat": 1.9}, {"branch": 3, "at": "q = (0, 0, 1/9)", "equivalent_wavevectors": 2, "frequency_cm-1": 14, "speed_km_per_s": 2.5, "lifetime_ps": 110, "percent_of_heat": 1.6}, {"branch": 2, "at": "q = (1/15, 1/15, 1/9)", "equivalent_wavevectors": 8, "frequency_cm-1": 23, "speed_km_per_s": 2.3, "lifetime_ps": 38, "percent_of_heat": 1.5}, {"branch": 3, "at": "q = (2/15, 0, 0)", "equivalent_wavevectors": 4, "frequency_cm-1": 44, "speed_km_per_s": 3.5, "lifetime_ps": 34, "percent_of_heat": 1.5}], "heat_capacity_weighted_anharmonic_linewidth_percent_of_frequency": 2.7, "cubic_forces_at_classical_thermal_displacements_percent_of_harmonic": 19, "four_phonon_percent_of_heat_carrying_phonons_scattering": 8, "tunnelling_percent_of_conductivity": 2}, "ground_state": {"method": "r²SCAN", "program": "dft", "energy_above_hull_meV_per_atom": 0, "magnetic_order": "none"}, "notes_on_the_results": {"notes": ["The conductivity would be 9% higher without four-phonon scattering, and 2% lower in the relaxation-time approximation.", "Our own correction for the longest sound waves, which phono3py's mesh samples poorly, gives 11% of the conductivity.", "By the fitted force constants, the lowest optical mode at Γ is 79 cm⁻¹, moving the atoms mostly perpendicular to c, with 95% of its kinetic energy on Yb; and the lowest mode of the waves that double the cell, at Z, is 44 cm⁻¹, moving the atoms mostly perpendicular to c, with 94% of its kinetic energy on Yb.", "A separate calculation of its harmonic spectrum, by frozen waves, found no imaginary mode at its own wavevectors."]}, "run_times": {"this_property": ["Drawing of randomly displaced supercells: 1 s on 4 vCPUs (AMD EPYC).", "r²SCAN single point, 104 runs: from 23 s (18 atoms, 18 k-points) to 2.0 min (30 atoms, 15 k-points) on 4 vCPUs (AMD EPYC), summing to 89 min.", "r²SCAN single point, 8 runs: from 17 s (18 atoms, 60 k-points) to 42 s (30 atoms, 3×3×3 k-mesh) on 16 vCPUs (AMD EPYC), summing to 3.5 min.", "r²SCAN DFPT permittivity and Born charges with their ground state (6 atoms, 384 k-points, 1,536-point k-mesh for the field's response in a reduced basis, 3,240-point k-mesh for the sum of the electric susceptibility): 2.0 min on 16 vCPUs (AMD EPYC).", "phono3py and FourPhonon, phonon Boltzmann transport with three-phonon scattering and randomly sampled four-phonon processes, after a fit of force constants to given forces (6 atoms, 2,025 three-phonon q-points): 4.3 min on 16 vCPUs (Intel Xeon).", "Together these used 8.5 vCPU-hours."]}}